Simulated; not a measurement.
{"material": "amorphous Si₈₀Ba₂₀ oxide", "family": "silicate glasses and oxynitrides", "design": {"base": "Si", "second": "Ba", "second_percent": 20, "third": null, "third_percent": 0, "fourth": null, "fourth_percent": 0, "nitrogen": 0}, "nominal_atomic_percent": {"Ba": 7.14, "O": 64.29, "Si": 28.57}, "method": "One cell of this glass, which learned potentials quenched from the melt and DFT then relaxed. One cell's values scatter about the glass's. Springs kept the hot anions from pairing. So fast a quench leaves more disorder than a real glass has, and the composition may really crystallise or unmix. VASP then calculated the cells in r²SCAN+rVV10 at one k-point, without spin. A cell counts as relaxed if no force is over 0.15 eV/Å. A learned potential proposes how the ions follow a strain or a field, and directions in which it slides are pinned. That can leave one cell's modulus a fifth too high. The moduli are Voigt's averages, an upper bound. Neighbours are counted within 1.32 times the cation's usual distance to its three nearest anions, and their means are over the cations. The mean bond length averages each kind of bond's median. The formation energy is from the elements' crystals and molecules, whose runs had their own cutoff and k-meshes, with no correction. The electrons' responses are plain r²SCAN's. The spectrum is of independent electrons on a finer mesh, with the empty bands raised by HSE06's shift. Tauc's line is fitted where α is 30,000 to 200,000 per cm, and no gap is given where it ends well below the cells' lowest transitions. The index is at 633 nm, from ε∞ in a finite field, with that spectrum's dispersion.", "check_against_measurements": {"summary": "Against measurements on dense films and bulk glasses of oxides and oxynitrides, this method's mean error, and its root-mean-square error in a change, were: density 1% low and 5% (45 cases); Young's modulus 18% low and 21% (29 cases); index 1% high and 3% (34 cases); dielectric constant κ 3% low and 37% (76 cases); Tauc gap 13% low and 23% (31 cases, and 1 with no value). Over amorphous materials of all sorts, they were 1% high and 2% for 50 bond lengths, and 1% high and 13% for 53 coordination numbers. No formation energy or thermal conductivity was compared.", "properties": {"density": {"bar": "met", "least_change_taken_as_resolved": "12%"}, "Young's modulus": {"bar": "missed, with an error in a change of 21% (23% among films), against a bar of 11% and 64% for predicting no change", "least_change_taken_as_resolved": "26%"}, "refractive index": {"bar": "missed, with an error in a change of 4.1% among films, against a bar of 3.5% and 19% for predicting no change", "least_change_taken_as_resolved": "7%"}, "dielectric constant κ": {"bar": "missed, with an error in a change of 37% (45% among films), against a bar of 15% and 90% for predicting no change", "least_change_taken_as_resolved": "57%"}, "Tauc gap": {"bar": "missed, with an error in a change of 23%, against a bar of 9% and 39% for predicting no change", "least_change_taken_as_resolved": "26%"}, "mean bond length": {"bar": "missed, with an error in a change of 2.7% among films, against a bar of 2% and 22% for predicting no change", "least_change_taken_as_resolved": "4%"}, "mean coordination number": {"bar": "missed, with an error in a change of 13% (15% among films), against a bar of 10% and 69% for predicting no change", "least_change_taken_as_resolved": "17%"}}}, "atoms_in_the_cell": {"Ba": 7, "O": 63, "Si": 28}, "density_g_per_cm3": 2.966, "youngs_modulus_gpa": 55.342, "mean_coordination": 4.514, "mean_bond_length_angstrom": 1.98, "formation_energy_ev_per_atom": -3.053, "static_dielectric_constant": 6.085, "refractive_index": 1.538, "tauc_gap_ev": 6.449, "bulk_modulus_gpa": 32.013, "shear_modulus_gpa": 22.833, "electronic_dielectric_constant": 2.335, "hse06_gap_between_levels_at_gamma_ev": 5.454, "failures": [], "structure_from_the_learned_potential": {"cubic_cell_side_angstrom": 11.618, "positions_angstrom": {"Ba": [[0.008, 6.182, 4.255], [8.736, 1.508, 10.004], [4.962, 11.058, 0.609], [8.379, 11.322, 2.238], [5.945, 7.207, 0.388], [6.844, 6.778, 7.496], [4.108, 8.004, 4.938]], "O": [[11.083, 3.34, 4.221], [8.204, 8.767, 7.203], [5.132, 3.42, 6.309], [1.843, 10.607, 6.211], [10.888, 9.894, 1.354], [4.148, 8.614, 1.763], [9.166, 8.307, 11.009], [6.031, 3.539, 10.853], [1.237, 2.239, 11.013], [7.602, 5.937, 2.441], [6.719, 1.301, 0.417], [3.27, 0.443, 2.875], [10.659, 7.544, 2.599], [3.901, 3.732, 3.931], [11.548, 7.673, 0.026], [2.832, 3.862, 7.469], [2.849, 0.204, 10.368], [2.637, 9.542, 11.469], [6.492, 4.078, 4.151], [5.043, 4.505, 8.649], [1.262, 10.432, 3.709], [8.897, 11.315, 7.03], [4.262, 5.952, 6.539], [10.302, 6.188, 9.804], [1.211, 4.809, 11.391], [4.425, 9.824, 9.648], [2.8, 6.971, 0.218], [7.178, 9.767, 0.219], [6.478, 10.781, 8.014], [10.567, 3.684, 10.897], [5.113, 5.602, 2.573], [1.045, 1.36, 3.967], [0.22, 10.819, 10.653], [0.103, 3.118, 1.605], [3.713, 2.558, 10.011], [8.757, 5.451, 0.11], [5.792, 11.115, 2.976], [6.851, 8.105, 9.817], [3.97, 11.219, 7.681], [11.226, 11.093, 8.078], [1.688, 1.743, 8.506], [4.146, 11.0, 5.074], [2.823, 4.748, 1.741], [11.077, 8.656, 9.222], [1.269, 8.194, 5.134], [10.091, 0.569, 0.324], [9.629, 1.73, 2.817], [2.934, 1.44, 6.218], [1.444, 8.386, 1.937], [8.465, 10.309, 9.459], [3.897, 4.981, 10.953], [4.961, 8.734, 7.198], [0.834, 2.914, 6.235], [5.333, 1.63, 4.362], [10.767, 1.046, 5.864], [7.542, 3.547, 1.391], [4.943, 3.09, 1.567], [6.406, 6.755, 4.681], [9.749, 4.478, 2.44], [0.993, 0.203, 1.479], [8.573, 4.116, 9.336], [1.785, 9.799, 8.934], [10.988, 10.078, 5.624]], "Si": [[5.24, 3.185, 4.73], [10.513, 7.682, 10.401], [8.453, 4.859, 1.575], [5.035, 10.027, 8.085], [3.198, 11.462, 6.312], [7.858, 9.156, 10.503], [9.504, 4.866, 10.342], [4.286, 4.531, 7.175], [2.767, 8.4, 1.016], [2.1, 2.487, 7.126], [2.884, 10.219, 10.02], [6.308, 2.804, 0.677], [4.661, 3.859, 10.069], [11.349, 11.254, 0.54], [11.461, 8.358, 1.517], [10.48, 3.023, 2.699], [10.472, 11.252, 6.628], [0.921, 9.739, 5.157], [2.623, 5.387, 0.25], [0.355, 3.443, 0.044], [4.195, 4.255, 2.431], [2.347, 1.689, 9.981], [0.198, 10.088, 9.206], [4.676, 0.248, 3.79], [1.628, 0.205, 2.979], [8.005, 10.169, 7.848], [0.091, 2.084, 5.056], [6.455, 5.64, 3.598]]}}, "structure_relaxed_by_dft": {"cubic_cell_side_angstrom": 11.554, "positions_angstrom": {"Ba": [[10.822, 6.474, 4.623], [8.671, 1.525, 9.925], [4.928, 11.006, 0.603], [8.372, 11.271, 2.214], [5.86, 7.199, 0.403], [6.748, 6.719, 7.464], [3.998, 7.884, 4.864]], "O": [[11.033, 3.434, 4.222], [8.246, 8.671, 7.121], [5.191, 3.303, 6.313], [1.829, 10.495, 6.174], [10.83, 9.888, 1.308], [4.096, 8.595, 1.835], [9.106, 8.244, 10.952], [6.046, 3.47, 10.786], [1.232, 2.214, 10.955], [7.523, 5.938, 2.387], [6.739, 1.263, 0.449], [3.286, 0.461, 2.87], [10.462, 7.607, 2.593], [3.916, 3.634, 3.954], [11.475, 7.619, 0.044], [2.872, 3.782, 7.438], [2.861, 0.179, 10.325], [2.597, 9.465, 11.428], [6.502, 4.052, 4.138], [5.056, 4.484, 8.606], [1.243, 10.422, 3.675], [8.824, 11.258, 6.977], [4.315, 5.832, 6.42], [10.276, 6.166, 9.691], [1.232, 4.787, 11.278], [4.4, 9.702, 9.606], [2.81, 6.92, 0.292], [7.121, 9.713, 0.208], [6.442, 10.624, 7.94], [10.511, 3.671, 10.788], [5.043, 5.579, 2.636], [1.044, 1.425, 3.915], [0.231, 10.814, 10.559], [0.099, 3.15, 1.584], [3.71, 2.543, 9.967], [8.726, 5.456, 0.066], [5.787, 10.99, 2.934], [6.804, 8.053, 9.736], [3.953, 11.112, 7.644], [11.169, 11.056, 7.99], [1.696, 1.681, 8.458], [4.144, 10.877, 5.039], [2.81, 4.641, 1.733], [11.002, 8.631, 9.159], [1.16, 8.127, 5.055], [10.055, 0.646, 0.305], [9.601, 1.789, 2.842], [2.924, 1.391, 6.153], [1.389, 8.353, 1.968], [8.434, 10.235, 9.391], [3.935, 4.965, 10.921], [4.888, 8.603, 7.15], [0.813, 2.877, 6.239], [5.401, 1.559, 4.339], [10.671, 1.065, 5.771], [7.56, 3.541, 1.365], [4.969, 3.068, 1.583], [6.459, 6.741, 4.677], [9.705, 4.552, 2.441], [1.023, 0.244, 1.443], [8.512, 4.132, 9.221], [1.779, 9.728, 8.87], [10.889, 10.035, 5.549]], "Si": [[5.282, 3.108, 4.723], [10.462, 7.645, 10.339], [8.425, 4.885, 1.539], [4.992, 9.895, 8.041], [3.187, 11.351, 6.268], [7.811, 9.097, 10.44], [9.459, 4.857, 10.238], [4.319, 4.44, 7.122], [2.721, 8.357, 1.073], [2.097, 2.433, 7.079], [2.864, 10.129, 9.978], [6.325, 2.77, 0.693], [4.674, 3.833, 10.026], [11.306, 11.25, 0.514], [11.356, 8.34, 1.524], [10.441, 3.095, 2.702], [10.393, 11.222, 6.554], [0.889, 9.688, 5.09], [2.631, 5.338, 0.268], [0.355, 3.435, 0.022], [4.171, 4.193, 2.461], [2.349, 1.66, 9.933], [0.198, 10.058, 9.129], [4.694, 0.2, 3.769], [1.638, 0.257, 2.95], [7.984, 10.067, 7.781], [0.075, 2.133, 5.006], [6.429, 5.616, 3.595]]}}, "run_times": ["melt and quench on the learned potential PET-MAD-S 1.6 (with VASP's single points, to correct its pressure), 6 runs (98 to 101 atoms): 6,038 to 6,612 s each on 4 vCPUs (AMD EPYC).", "r²SCAN+rVV10 relaxation in VASP, 6 runs (98 to 101 atoms): 926 to 2,435 s each on 16 vCPUs (AMD EPYC).", "r²SCAN response to a field in VASP, 4 runs (98 to 101 atoms): 1,697 to 3,031 s each on 16 vCPUs (AMD EPYC).", "r²SCAN+rVV10 force constants in VASP, 4 runs (98 to 101 atoms): 625 to 968 s each on 16 vCPUs (AMD EPYC).", "r²SCAN+rVV10 elastic constants in VASP, 6 runs (98 to 101 atoms): 688 to 2,501 s each on 16 vCPUs (AMD EPYC).", "HSE06 levels in VASP, 4 runs (98 to 101 atoms): 200 to 231 s each on 16 vCPUs (AMD EPYC, Intel Xeon).", "r²SCAN optical spectrum in VASP, 4 runs (98 to 101 atoms): 671 to 1,043 s each on 16 vCPUs (AMD EPYC)."]}